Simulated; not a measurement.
{"formula": "Ba2Mg5Zn5", "space_group": "Pmmm", "property": "Bader charges", "method": {"name": "r²SCAN, with Bader's analysis of the density", "program": "our DFT code", "known_error": "In our tests on over 100 crystals, our DFT code's and VASP's mean charges of an element differed by 0.01 e in the median, and by about 0.3 e at most, in perchlorates, where our DFT code's match a calculation with all the electrons."}, "notes": ["Sites are numbered by element in the order of the structure's list, and are given only where an element's atoms differ by 0.05 e or more.", "A Bader charge is not an oxidation state: in a salt it's usually smaller, and in an alloy it also counts how the atoms share the space.", "Our own script averages the atoms' charges, and gives any maximum of the density on a bond between two like atoms of a non-metal or metalloid to those atoms.", "Electrons between the atoms, as in an electride, count as an atom's unless the density has a maximum there."], "values": {"mean_charges_e": {"Ba": 1.07, "Mg": 1.05, "Zn": -1.48}, "charges_of_unlike_sites_e": {"Zn1": -1.09, "Zn2": -2.05, "Zn3": -1.09}, "mean_basin_volumes_Å3": {"Ba": 30.0, "Mg": 13.0, "Zn": 32.7}}, "structure": {"cell": {"a": 4.47, "b": 6.329, "c": 10.214}, "sites": [["Ba", "1a", 0, 0, 0], ["Ba", "1g", 0, 0.5, 0.5], ["Mg", "1d", 0.5, 0, 0.5], ["Mg", "4v", 0.5, 0.2557, 0.2403], ["Zn", "1f", 0.5, 0.5, 0], ["Zn", "2q", 0, 0, 0.3349], ["Zn", "2r", 0, 0.5, 0.1383]], "relaxed_in": "r²SCAN", "starting_structure": "a calculated one from the Alexandria database"}, "ground_state": {"method": "r²SCAN", "program": "our DFT code", "energy_above_hull_meV_per_atom": 24, "magnetic_order": "none"}, "run_times": {"this_property": ["Our DFT code, r²SCAN single point with Bader charges (12 atoms, 324 k-points): 16 s on 16 vCPUs (AMD EPYC)."]}}